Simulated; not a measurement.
{"formula": "Ti3SnO8", "space_group": "Immm", "property": "pair of antisites", "of": {"defect": "Sn and Ti on each other's sites", "charge": 0}, "method": {"name": "r²SCAN supercell, relaxed in a fixed cell", "program": "dft", "known_error": "It wasn't checked against measurement; in seven tests a larger cell changed it by up to 0.34 eV, and may change it by more where the two atoms aren't neighbours or leave their sites."}, "notes": ["Two nearby atoms of unlike elements, from among Sn and Ti, were exchanged in a supercell of 96 atoms that repeats every 11.1 Å, and all atoms were relaxed in the fixed cell.", "Only the neutral defect was calculated, though in a crystal with a gap a charged one may cost less.", "An element's sites are numbered in the order in which the structure lists them.", "The values leave out spin–orbit coupling.", "The remaining notes are on the crystal's structure and ground state.", "Another structure of this formula, one from Alexandria in space group P2, lies 14 meV per atom below the crystal.", "The gap in r²SCAN is typically 20 to 30% too narrow, by our tests."], "values": {"energy_to_exchange_two_nearby_atoms_eV": -0.28}, "structure": {"cell": {"a": 6.032, "b": 6.565, "c": 6.568}, "sites": [["Ti", "2a", 0, 0, 0], ["Ti", "4f", 0.2513, 0.5, 0], ["Sn", "2b", 0, 0.5, 0.5], ["O", "4i", 0, 0, 0.3072], ["O", "4j", 0.5, 0, 0.3105], ["O", "8n", 0.2384, 0.1997, 0]], "relaxed_in": "r²SCAN", "starting_structure": "an ordered model of a disordered alloy, made by putting other elements into a structure from the Materials Project or the Crystallography Open Database and relaxing it with the learned potential PET-OMat"}, "ground_state": {"method": "r²SCAN", "program": "dft", "energy_above_hull_meV_per_atom": 37, "magnetic_order": "none"}, "notes_on_the_results": {"notes": ["The cheapest pair is Sn–Ti1 (3.02 Å), whose exchange takes −0.28 eV. Since that is below zero, the crystal is lower with some atoms exchanged than in this order.", "The mean distance to the atoms that were nearest to each site goes from 2.05 to 1.96 Å with Ti on Sn's site (6 O) and from 1.97 to 2.05 Å with Sn on Ti1's site (6 O).", "The crystal's gap in r²SCAN is 2.21 eV, and the swap leaves no level deep in it, and no free electrons or holes.", "A learned potential (PET-OMat) gave DFT its first guesses, and found no other low minimum by pushing the atoms around this pair, leaving aside any in which it goes back. Also relaxed: Sn–Ti2 (3.61 Å), 0.16 eV higher."]}, "run_times": {"this_property": ["The learned potential PET-OMat, relaxations of a supercell with an antisite pair (96 atoms, 2 defect positions): 1.8 min on 16 vCPUs (AMD EPYC).", "r²SCAN relaxation in a fixed cell, 3 runs (96 atoms, 8 k-points): from 37 s to 55 s (both of those: 8 steps) on 16 vCPUs (AMD EPYC), summing to 2.2 min.", "r²SCAN single point, 6 runs (96 atoms): from 30 s to 48 s (both of those: 8 k-points, spin-polarised) on 16 vCPUs (AMD EPYC), summing to 3.9 min.", "r²SCAN single point, 2 runs (12 atoms): 7 s (64 k-points) and 8 s (128 k-points) on 4 vCPUs (AMD EPYC).", "Together these used 2.1 vCPU-hours.", "Its runs, timed or not, include those on the perfect crystal."]}}